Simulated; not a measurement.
{"formula": "Ba3SrPd", "space_group": "Pmn2_1", "property": "plasma frequency and Fermi velocity", "method": {"name": "r²SCAN+rVV10", "program": "The DFT code and BoltzTraP2 26.3.1", "known_error": "In our tests on 28 metals, its plasma frequencies missed the measured ones by 13% in the median and were mostly too high, most of all in the magnets Fe and FeSn, at 1.7 and 2.6 times the measured."}, "notes": ["BoltzTraP2 interpolated the bands from 504 irreducible k-points. The sums over the Fermi surface are at 300 K, without spin–orbit coupling. The plasma frequency is Drude's, unscreened. All electrons are taken to have one mean free path λ, which isn't calculated. Correlations that make electrons heavier are left out.", "These are the figures of the magnetic order that is given, and can change much with that order.", "The remaining notes are on the crystal's structure and ground state.", "r²SCAN+rVV10 can give a metal moments that are too large, or that the real one lacks, and can choose the wrong order."], "caution": "The crystal's structure or ground state is in some doubt; see the notes after the results.", "structure": {"cell": {"a": 8.919, "b": 7.744, "c": 7.389}, "sites": [["Ba", "2a", 0, 0.1705, 0], ["Ba", "4b", 0.2486, 0.3347, 0.49], ["Sr", "2a", 0, 0.8192, 0.4834], ["Pd", "2a", 0, 0.5021, 0.2388]], "relaxed_in": "r²SCAN+rVV10", "starting_structure": "a calculated one from the Alexandria database"}, "values": {"plasma_frequency_eV": 1.47, "rms_fermi_velocity_1e5_m_per_s": 3.06, "resistivity_times_mean_free_path_1e-16_ohm_m2": 74.1, "lowest_plasma_frequency_eV": 1.03, "highest_plasma_frequency_eV": 1.84, "resistivity_times_mean_free_path_along_best_axis_1e-16_ohm_m2": 50.4, "resistivity_times_mean_free_path_along_worst_axis_1e-16_ohm_m2": 131, "spin_polarisation_of_current_percent": -10}, "ground_state": {"method": "r²SCAN+rVV10", "program": "dft", "energy_above_hull_meV_per_atom": 10, "magnetic_order": "ferromagnetic", "kind_of_order_is_decided_in_this_method": false}, "notes_on_the_results": {"notes": ["The plasma frequency is 1.84 eV along c, 1.43 along a and 1.03 along b, with a root mean square of 1.47.", "The resistivity times λ is 50.4 × 10⁻¹⁶ Ω m² along c, 76.9 along a and 131 along b, with a harmonic mean of 74.1.", "The mean plasma frequency is 0.99 eV for the majority spin and 1.09 eV for the minority spin, which add in squares. In these sums the two spins have 0.20 and 0.26 states per eV and atom, with root-mean-square velocities of 3.12 and 3.00 × 10⁵ m/s. With one relaxation time, the current's spin polarisation is 10%, in favour of the minority spin.", "The remaining notes are on the crystal's structure and ground state.", "The magnetic order is undecided, since no order with opposed spins was tried."]}, "run_times": {"this_property": ["r²SCAN+rVV10 single point with band energies, 7 runs (10 atoms, 200 k-points, spin-polarised): from 79 s (bands at 36 k-points) to 3.0 min (bands at 320 k-points) on 16 vCPUs (AMD EPYC), summing to 15 min.", "BoltzTraP2, band interpolation and Boltzmann transport, 4 runs (10 atoms, 16 bands): from 3 s (36 irreducible k-points) to 5 s (504 irreducible k-points) on 4 vCPUs (AMD EPYC), summing to 15 s.", "Together these used 4.1 vCPU-hours."]}}